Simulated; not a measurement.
{"formula": "La3Au2Zn4", "space_group": "C2/m", "property": "plasma frequency and Fermi velocity", "method": {"name": "r²SCAN", "program": "The DFT code and BoltzTraP2 26.3.1", "known_error": "In our tests on 28 metals, its plasma frequencies missed the measured ones by 13% in the median and were mostly too high, most of all in the magnets Fe and FeSn, at 1.7 and 2.6 times the measured."}, "notes": ["BoltzTraP2 interpolated the bands from 16486 irreducible k-points. The sums over the Fermi surface are at 300 K, without spin–orbit coupling. The plasma frequency is Drude's, unscreened. All electrons are taken to have one mean free path λ, which isn't calculated. Correlations that make electrons heavier are left out."], "structure": {"cell": {"a": 10.989, "b": 4.595, "c": 8.845, "beta": 111.56}, "sites": [["La", "2a", 0, 0, 0], ["La", "4i", 0.3281, 0, 0.3373], ["Au", "4i", 0.3938, 0, 0.7268], ["Zn", "4i", 0.0429, 0, 0.3821], ["Zn", "4i", 0.2728, 0, 0.9444]], "relaxed_in": "r²SCAN", "starting_structure": "a calculated one from the Alexandria database"}, "values": {"plasma_frequency_eV": 3.97, "rms_fermi_velocity_1e5_m_per_s": 4.36, "resistivity_times_mean_free_path_1e-16_ohm_m2": 15.0, "lowest_plasma_frequency_eV": 3.64, "highest_plasma_frequency_eV": 4.17, "resistivity_times_mean_free_path_along_best_axis_1e-16_ohm_m2": 14.1, "resistivity_times_mean_free_path_along_worst_axis_1e-16_ohm_m2": 16.6}, "ground_state": {"method": "r²SCAN", "program": "dft", "energy_above_hull_meV_per_atom": 13, "magnetic_order": "none"}, "notes_on_the_results": {"notes": ["The plasma frequency is 4.17 eV along b, 4.07 at 4° from [10−1] and 3.64 at 10° from [101], with a root mean square of 3.97. On their own k-mesh, these sums have 0.73 states per eV and atom at the Fermi level.", "The resistivity times λ is 14.1 × 10⁻¹⁶ Ω m² along b, 14.4 along [10−1] and 16.6 at 15° from [101], with a harmonic mean of 15.0."]}, "run_times": {"this_property": ["r²SCAN single point with band energies, 24 runs (9 atoms, 240 k-points): from 11 s (bands at 116 k-points) to 65 s (bands at 1,649 k-points) on 16 vCPUs (AMD EPYC), summing to 14 min.", "BoltzTraP2, band interpolation and Boltzmann transport, 4 runs (9 atoms, 7 bands): from 4 s (116 irreducible k-points) to 28 s (2,046 irreducible k-points) on 4 vCPUs (AMD EPYC), summing to 46 s.", "BoltzTraP2, band interpolation and Boltzmann transport, 2 runs (9 atoms, 7 bands): 77 s (5,762 irreducible k-points) and 16 min (16,486 irreducible k-points) on 32 vCPUs (AMD EPYC).", "Together these used 13 vCPU-hours."]}}